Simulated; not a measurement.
{"material": "Ni(001) on BeAl₂O₄(100) (olivine structure)", "family": "metal films on oxides and halides", "design": {"metal": "Ni(001)", "substrate": "BeAl2O4(100)"}, "interface": "Ni(001) on BeAl₂O₄(100) (olivine structure)", "metal_structure": "fcc", "model": "A clean film on a clean face, at 0 K. It is strained to a common cell with at least six of its atoms to a layer, and never to a smaller one or a multiple of that, even where the two lattices match, so it usually meets the face at many different sites. The work of adhesion is the work to part them, or twice the metal's surface energy if that is less. The contact angle follows from it by the Young–Dupré equation.", "method": "r²SCAN+rVV10 with PAW at 450 eV, in the DFT code. The learned potential PET-MAD searched for the face's reconstruction and the film's placing, and DFT relaxed the lowest that it found, with the ceramic's lower half held and the film's outer layers rigid. There is no dipole correction. Each material's crystal and surface energy, and an insulator's band edges, were calculated once beforehand, and aren't among this design's timed runs.", "check_against_measurements": {"summary": "The work of adhesion was compared with published wetting, mostly read at second hand (Harding 1970, Ogino 1973, Li 1992, Gladkikh 2015, and others). Nearly all is of liquid drops, whose works were divided by 0.78, the median ratio of the liquids' measured tensions to the calculated surface energies. On 46 pairs, changes were 0.73 J/m² off, against 0.84 for predicting none, but changes of substrate alone were no better than predicting none, and Fe, Co and Ni on silica came out about 1 J/m² too low. So the least change is supported only for a change of metal. A single contact angle, fitted to all pairs, does better, at 0.60. Pairs that reacted in the laboratory were left out, though some are allowed here, such as Ti on MgO. The angle was not scored, and the height and the barrier are unchecked. Three pairs that were found later, on Y₂O₃ and BaTiO₃, were missed by 0.4 to 0.6 J/m², and leave those figures nearly as they are. Only 16 of the listed crystals were compared, so the rest are unchecked, as are films of Sb, Bi and compounds.", "properties": {"work of adhesion": {"bar": "missed, with an error in a change of 0.73 J/m² where at most 0.45 was allowed, and 73% of signs right where 80% were needed", "least_change_taken_as_resolved": "0.8 J/m²"}}, "failed": {"a work of adhesion's change between two substrates": "an error in a change of 0.68 J/m², against a bar of 0.45 and 0.60 for predicting no change"}}, "warnings": ["The pair was screened for reactions by a potential with no spin, which can miss this metal's."], "work_of_adhesion_J_per_m2": 1.95, "work_to_part_J_per_m2": 1.95, "work_to_part_before_sides_relax_J_per_m2": 3.08, "work_to_part_by_PET_MAD_J_per_m2": 1.39, "given_back_as_sides_relax_J_per_m2": {"film": 0.49, "ceramic": 0.64}, "contact_angle_degrees": 109, "metal_surface_energy_J_per_m2": 2.91, "ceramic_surface_energy_mean_of_both_faces_J_per_m2": 2.44, "first_layer_above_highest_ceramic_atom_angstrom": 1.66, "first_layer_to_nearest_ceramic_atom": {"Ni–Al": {"least_angstrom": 2.22, "mean_angstrom": 2.64, "film_atoms": 12, "film_atoms_near_the_least": 5, "near_means_within_angstrom": 0.35}, "Ni–O": {"least_angstrom": 2.03, "mean_angstrom": 2.52, "film_atoms": 12, "film_atoms_near_the_least": 6, "near_means_within_angstrom": 0.35}, "Ni–Be": {"least_angstrom": 2.83, "mean_angstrom": 3.32, "film_atoms": 12, "film_atoms_near_the_least": 7, "near_means_within_angstrom": 0.35}}, "in_the_top_angstrom_of_a_cell_of_the_bare_face": "4 O, 1 Al and 1 Be", "area_angstrom2": 72.4, "film_principal_strains": [0.0447, -0.039], "angle_as_laid_between_film_shortest_in_plane_bond_and_face_shortest_repeat_degrees": 22.4, "k_mesh": [5, 2, 1], "electron_barrier_with_HSE06_edges_eV": 4.79, "ceramic_HSE06_gap_on_its_mesh_eV": 8.39, "barrier_range_over_the_middle_atoms_eV": 0.55, "barrier_definition": "The bulk's HSE06 conduction edge, lined up on the electrostatic potential at the slab's middle atoms, less the slab's r²SCAN+rVV10 Fermi level. The range is the span of those atoms' line-ups. That span is between single sites of a thin, relaxed slab, and isn't the mean's error. In 173 test designs the innermost atoms alone moved the mean by at most about 0.25 eV.", "bulk_HSE06_and_r2SCAN_edges_seconds_on_16_CPUs": 66, "crystals": ["BeAl₂O₄ is indexed in Pnma, with a = 9.386 Å, b = 5.464 Å, c = 4.415 Å, as DFT relaxed it. It started from the Crystallography Open Database's entry 9005861, which PET-MAD relaxed first."], "structure_relaxed_by_PET_MAD": {"cell_angstrom": [[-5.464, 0.0, 0.0], [0.0, -13.246, 0.0], [0.0, 0.0, 26.151]], "elements": ["Al", "Al", "Al", "O", "O", "O", "O", "O", "O", "Be", "Be", "Be", "O", "O", "O", "O", "O", "O", "Al", "Al", "Al", "Al", "Al", "Al", "O", "O", "O", "O", "O", "O", "Be", "Be", "Be", "O", "O", "O", "O", "O", "O", "Al", "Al", "Al", "Al", "Al", "Al", "O", "O", "O", "O", "O", "O", "Be", "Be", "Be", "O", "O", "O", "O", "O", "O", "Al", "Al", "Al", "Al", "Al", "Al", "O", "O", "O", "O", "O", "O", "Be", "Be", "Be", "O", "O", "O", "O", "O", "O", "Al", "Al", "Al", "Ni", "Ni", "Ni", "Ni", "Ni", "Ni", "Ni", "Ni", "Ni", "Ni", "Ni", "Ni", "Ni", "Ni", "Ni", "Ni", "Ni", "Ni", "Ni", "Ni", "Ni", "Ni", "Ni", "Ni", "Ni", "Ni", "Ni", "Ni", "Ni", "Ni", "Ni", "Ni", "Ni", "Ni", "Ni", "Ni", "Ni", "Ni", "Ni", "Ni", "Ni", "Ni", "Ni", "Ni", "Ni", "Ni", "Ni", "Ni"], "positions_angstrom": [[-4.1, -4.686, 5.519], [-4.1, -0.27, 5.519], [-4.1, -9.101, 5.519], [-0.084, -5.501, 5.5], [-0.084, -1.085, 5.5], [-0.084, -9.916, 5.5], [-2.651, -5.5, 5.5], [-2.651, -1.085, 5.5], [-2.651, -9.916, 5.5], [-1.367, -4.747, 6.069], [-1.367, -0.331, 6.069], [-1.367, -9.162, 6.069], [-1.367, -7.661, 6.333], [-1.367, -3.246, 6.333], [-1.367, -12.077, 6.333], [-4.099, -7.681, 6.449], [-4.099, -3.266, 6.449], [-4.099, -12.097, 6.449], [-0.07, -6.652, 7.04], [-0.07, -2.237, 7.04], [-0.07, -11.068, 7.04], [-2.664, -6.652, 7.04], [-2.664, -2.237, 7.04], [-2.664, -11.068, 7.04], [-1.367, -5.509, 7.7], [-1.367, -1.093, 7.7], [-1.367, -9.924, 7.7], [-4.099, -5.653, 7.851], [-4.099, -1.238, 7.851], [-4.099, -10.069, 7.851], [-4.099, -8.529, 8.078], [-4.099, -4.114, 8.078], [-4.099, -12.945, 8.078], [-5.369, -7.742, 8.639], [-5.369, -3.327, 8.639], [-5.369, -12.158, 8.639], [-2.829, -7.742, 8.64], [-2.829, -3.327, 8.64], [-2.829, -12.158, 8.64], [-1.366, -8.807, 9.202], [-1.366, -4.392, 9.202], [-1.366, -13.223, 9.202], [-4.088, -6.596, 9.65], [-4.094, -2.174, 9.64], [-4.11, -11.005, 9.645], [-0.068, -5.542, 10.211], [-0.09, -1.12, 10.204], [-0.1, -9.947, 10.212], [-2.631, -5.539, 10.209], [-2.645, -1.122, 10.21], [-2.665, -9.949, 10.216], [-1.353, -6.325, 10.836], [-1.365, -1.908, 10.84], [-1.38, -10.734, 10.824], [-1.374, -7.878, 10.957], [-1.334, -3.464, 10.936], [-1.388, -12.29, 10.951], [-4.106, -7.678, 11.201], [-4.061, -3.271, 11.17], [-4.126, -12.094, 11.174], [-5.447, -8.828, 11.806], [-5.39, -4.431, 11.768], [-5.437, -0.022, 11.777], [-2.793, -8.85, 11.798], [-2.728, -4.417, 11.784], [-2.787, -0.014, 11.785], [-1.342, -5.497, 12.353], [-1.363, -1.091, 12.361], [-1.386, -9.921, 12.361], [-4.054, -5.388, 12.569], [-4.103, -0.989, 12.53], [-4.144, -9.814, 12.58], [-4.093, -6.916, 12.751], [-4.022, -2.493, 12.69], [-4.171, -11.342, 12.71], [-5.422, -7.598, 13.378], [-5.336, -3.247, 13.344], [-5.492, -12.137, 13.34], [-2.764, -7.7, 13.373], [-2.67, -3.196, 13.315], [-2.879, -12.053, 13.358], [-1.41, -6.618, 13.692], [-1.244, -2.17, 13.746], [-1.426, -11.114, 13.626], [-6.587, -5.266, 15.59], [-4.765, -4.175, 14.988], [-8.082, -3.398, 15.254], [-5.365, -7.449, 15.373], [-8.758, -6.098, 15.534], [-6.818, -10.57, 15.774], [-4.572, -9.695, 15.451], [-7.929, -8.442, 15.306], [-5.796, -12.809, 15.301], [-3.387, -11.875, 15.325], [-4.918, -15.043, 15.545], [-8.025, -14.156, 15.527], [-8.052, -4.601, 17.254], [-5.753, -3.476, 17.112], [-3.393, -2.395, 17.235], [-7.103, -6.854, 17.173], [-4.858, -5.675, 17.175], [-8.479, -10.08, 17.212], [-6.107, -8.953, 17.198], [-3.884, -7.876, 17.182], [-7.474, -12.346, 17.194], [-5.144, -11.25, 17.178], [-6.528, -14.511, 17.189], [-4.276, -13.416, 17.143], [-6.375, -5.14, 18.917], [-4.098, -4.036, 18.917], [-7.286, -2.932, 18.917], [-5.464, -7.347, 18.917], [-8.652, -6.243, 18.917], [-6.83, -10.659, 18.917], [-4.554, -9.555, 18.917], [-7.741, -8.451, 18.917], [-5.92, -12.867, 18.917], [-3.643, -11.763, 18.917], [-5.009, -15.074, 18.917], [-8.196, -13.97, 18.917], [-7.968, -4.588, 20.651], [-5.692, -3.484, 20.651], [-3.415, -2.38, 20.651], [-7.058, -6.795, 20.651], [-4.781, -5.692, 20.651], [-8.424, -10.107, 20.651], [-6.147, -9.003, 20.651], [-3.871, -7.899, 20.651], [-7.513, -12.315, 20.651], [-5.237, -11.211, 20.651], [-6.603, -14.522, 20.651], [-4.326, -13.419, 20.651]]}, "structure_relaxed_by_DFT": {"cell_angstrom": [[-5.464, 0.0, 0.0], [0.0, -13.246, 0.0], [0.0, 0.0, 26.151]], "elements": ["Al", "Al", "Al", "O", "O", "O", "O", "O", "O", "Be", "Be", "Be", "O", "O", "O", "O", "O", "O", "Al", "Al", "Al", "Al", "Al", "Al", "O", "O", "O", "O", "O", "O", "Be", "Be", "Be", "O", "O", "O", "O", "O", "O", "Al", "Al", "Al", "Al", "Al", "Al", "O", "O", "O", "O", "O", "O", "Be", "Be", "Be", "O", "O", "O", "O", "O", "O", "Al", "Al", "Al", "Al", "Al", "Al", "O", "O", "O", "O", "O", "O", "Be", "Be", "Be", "O", "O", "O", "O", "O", "O", "Al", "Al", "Al", "Ni", "Ni", "Ni", "Ni", "Ni", "Ni", "Ni", "Ni", "Ni", "Ni", "Ni", "Ni", "Ni", "Ni", "Ni", "Ni", "Ni", "Ni", "Ni", "Ni", "Ni", "Ni", "Ni", "Ni", "Ni", "Ni", "Ni", "Ni", "Ni", "Ni", "Ni", "Ni", "Ni", "Ni", "Ni", "Ni", "Ni", "Ni", "Ni", "Ni", "Ni", "Ni", "Ni", "Ni", "Ni", "Ni", "Ni", "Ni"], "positions_angstrom": [[-4.1, -4.686, 5.519], [-4.1, -0.27, 5.519], [-4.1, -9.101, 5.519], [-0.084, -5.501, 5.5], [-0.084, -1.085, 5.5], [-0.084, -9.916, 5.5], [-2.651, -5.5, 5.5], [-2.651, -1.085, 5.5], [-2.651, -9.916, 5.5], [-1.367, -4.747, 6.069], [-1.367, -0.331, 6.069], [-1.367, -9.162, 6.069], [-1.367, -7.661, 6.333], [-1.367, -3.246, 6.333], [-1.367, -12.077, 6.333], [-4.099, -7.681, 6.449], [-4.099, -3.266, 6.449], [-4.099, -12.097, 6.449], [-0.07, -6.652, 7.04], [-0.07, -2.237, 7.04], [-0.07, -11.068, 7.04], [-2.664, -6.652, 7.04], [-2.664, -2.237, 7.04], [-2.664, -11.068, 7.04], [-1.367, -5.509, 7.7], [-1.367, -1.093, 7.7], [-1.367, -9.924, 7.7], [-4.099, -5.653, 7.851], [-4.099, -1.238, 7.851], [-4.099, -10.069, 7.851], [-4.099, -8.529, 8.078], [-4.099, -4.114, 8.078], [-4.099, -12.945, 8.078], [-5.369, -7.742, 8.639], [-5.369, -3.327, 8.639], [-5.369, -12.158, 8.639], [-2.829, -7.742, 8.64], [-2.829, -3.327, 8.64], [-2.829, -12.158, 8.64], [-1.366, -8.807, 9.202], [-1.366, -4.392, 9.202], [-1.366, -13.223, 9.202], [-4.094, -6.607, 9.641], [-4.095, -2.168, 9.626], [-4.104, -11.008, 9.639], [-0.074, -5.547, 10.218], [-0.087, -1.126, 10.195], [-0.088, -9.946, 10.218], [-2.654, -5.544, 10.227], [-2.645, -1.125, 10.197], [-2.66, -9.947, 10.222], [-1.364, -6.335, 10.837], [-1.369, -1.903, 10.825], [-1.372, -10.739, 10.822], [-1.369, -7.883, 10.954], [-1.353, -3.462, 10.914], [-1.377, -12.295, 10.934], [-4.093, -7.674, 11.211], [-4.085, -3.292, 11.156], [-4.113, -12.097, 11.158], [-5.439, -8.84, 11.811], [-5.432, -4.407, 11.735], [-5.428, -0.028, 11.764], [-2.776, -8.855, 11.812], [-2.742, -4.414, 11.768], [-2.775, -0.011, 11.775], [-1.358, -5.496, 12.336], [-1.362, -1.107, 12.338], [-1.374, -9.932, 12.362], [-4.112, -5.378, 12.63], [-4.088, -1.001, 12.495], [-4.126, -9.823, 12.599], [-4.088, -6.954, 12.752], [-4.044, -2.496, 12.666], [-4.143, -11.363, 12.695], [-5.423, -7.634, 13.342], [-5.36, -3.206, 13.348], [-5.463, -12.165, 13.302], [-2.741, -7.676, 13.375], [-2.695, -3.24, 13.262], [-2.835, -12.071, 13.313], [-1.368, -6.615, 13.683], [-1.316, -2.182, 13.726], [-1.381, -11.137, 13.623], [-6.431, -5.361, 15.656], [-4.592, -4.696, 14.534], [-8.101, -3.604, 15.256], [-5.291, -7.508, 15.397], [-8.578, -6.303, 15.563], [-6.684, -10.838, 15.816], [-4.481, -9.847, 15.414], [-7.693, -8.695, 15.354], [-5.769, -13.081, 15.28], [-3.293, -12.02, 15.312], [-4.718, -15.346, 15.477], [-7.939, -14.335, 15.579], [-7.915, -4.805, 17.278], [-5.54, -3.692, 17.117], [-3.249, -2.592, 17.28], [-6.946, -7.035, 17.205], [-4.703, -5.903, 17.201], [-8.358, -10.298, 17.209], [-5.986, -9.16, 17.192], [-3.752, -8.102, 17.168], [-7.368, -12.563, 17.214], [-4.99, -11.45, 17.156], [-6.364, -14.717, 17.166], [-4.179, -13.651, 17.124], [-6.243, -5.356, 18.952], [-3.966, -4.252, 18.952], [-7.153, -3.148, 18.952], [-5.332, -7.564, 18.952], [-8.519, -6.46, 18.952], [-6.698, -10.875, 18.952], [-4.421, -9.772, 18.952], [-7.609, -8.668, 18.952], [-5.787, -13.083, 18.952], [-3.511, -11.979, 18.952], [-4.877, -15.291, 18.952], [-8.064, -14.187, 18.952], [-7.836, -4.804, 20.685], [-5.56, -3.7, 20.685], [-3.283, -2.596, 20.685], [-6.926, -7.012, 20.685], [-4.649, -5.908, 20.685], [-8.292, -10.324, 20.685], [-6.015, -9.22, 20.685], [-3.738, -8.116, 20.685], [-7.381, -12.531, 20.685], [-5.104, -11.427, 20.685], [-6.47, -14.739, 20.685], [-4.194, -13.635, 20.685]]}, "notes_on_the_results": {"warnings": ["The ceramic's top, from which the height is taken, is at its highest Al, and 0.38 Å above the bare face's. Of the atoms in its outer 1 Å, 3 of 3 Al have risen by 0.30 to 0.41 Å, 1 of 12 O has risen by 0.12 Å and 1 of 3 Be has sunk by 0.11 Å. The rest have kept their heights within 0.1 Å."]}, "run_times": ["search of a film's placings with PET-MAD (132 atoms): 122 s on 16 vCPUs (AMD EPYC).", "r²SCAN+rVV10 relaxation of a slab (132 atoms): 1,517 s on 60 vCPUs (Intel Xeon).", "r²SCAN+rVV10 relaxation of a slab, 4 runs (48 to 84 atoms): 76 to 1,623 s each on 16 vCPUs (AMD EPYC).", "r²SCAN+rVV10 levels of a slab (132 atoms): 190 s on 60 vCPUs (Intel Xeon)."]}